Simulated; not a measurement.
{"formula": "La2Cu5Si3", "space_group": "Ibam", "property": "orbital make-up of the electronic states", "method": {"name": "r²SCAN, with Löwdin's projections of the states", "program": "our DFT code", "known_error": "In our tests on 61 crystals, our DFT code and VASP agreed within 0.05 eV on a centre and 1 point on a share nine times in ten, but another choice of orbitals often changes a share by 10 to 60% of itself, and typically moves a centre by 0.1 eV, or by 0.3 for an early metal's d and 0.7 for a metal's p."}, "notes": ["Our DFT code projects the states on free atoms' orbitals, made orthogonal by Löwdin's method, and our own script averages over energy, so counts and shares are approximate.", "A shell's centre is the mean energy of the middle 80% of its filled states, over all its element's atoms, and its marks are the means around their 10% and 90% points. Its count includes its share of the bonds, so a formally empty shell has one too.", "Energies are from the Fermi level, and states are counted down to −12 eV, or −17 for La 5d and Si 3p. A shell may have gaps between its marks, so its centre is a mean and needn't be a level. Weight in a distant band can pull a mark far out, and the centre too.", "Densities of states are of both spins, and are converged to about 5%, except beside narrow peaks and in dips. Those at the Fermi level are averaged over about 0.1 eV, so beside a steep edge they take in its tail.", "The rest of the states lies in shells that aren't named, such as most elements' outer s, or in no orbital, as between the atoms. Most metals' empty p shells aren't projected on, so their neighbours' counts and shares take in part of that weight.", "The d shell of La is wide enough to take in part of the neighbours' states, so its weight in the filled states and at the Fermi level can be too high.", "The f shell of La is empty in the free atom, so its count is mixed in from other states, and its weight in the filled states and at the Fermi level depends much on the projection."], "structure": {"cell": {"a": 9.756, "b": 11.789, "c": 5.951}, "sites": [["La", "8j", 0.2495, 0.3747, 0], ["Cu", "4a", 0, 0, 0.25], ["Cu", "8g", 0, 0.2423, 0.25], ["Cu", "8j", 0.1252, 0.619, 0], ["Si", "4b", 0.5, 0, 0.25], ["Si", "8j", 0.1298, 0.126, 0]], "relaxed_in": "r²SCAN", "starting_structure": "a calculated one from the Alexandria database"}, "values": {"filled_shells": {"La 5d": {"electrons_per_atom": 2.4, "centre_eV": -2.55, "lower_mark_eV": -7.2, "upper_mark_eV": -0.3}, "La 4f": {"electrons_per_atom": 0.2, "centre_eV": -1.99, "lower_mark_eV": -5.0, "upper_mark_eV": -0.2}, "Cu 3d": {"electrons_per_atom": 9.7, "centre_eV": -3.28, "lower_mark_eV": -4.2, "upper_mark_eV": -2.2}, "Si 3p": {"electrons_per_atom": 3.3, "centre_eV": -2.88, "lower_mark_eV": -6.0, "upper_mark_eV": -0.5}}, "states_at_the_fermi_level_per_eV_per_atom": 0.51, "mean_states_per_eV_per_atom_in_ranges_from_the_fermi_level": {"−1.5 to 0 eV": 0.58, "−0.3 to 0 eV": 0.53, "0 to 0.3 eV": 0.38, "0 to 1.5 eV": 0.3}, "shares_at_the_fermi_level_percent": {"La 5d": 36, "Si 3p": 28, "Cu 3d": 15, "La 4f": 4, "the rest": 17}, "states_at_the_fermi_level_per_eV_per_atom_of_its_element": {"La 5d": 0.9, "La 4f": 0.091, "Cu 3d": 0.16, "Si 3p": 0.48}}, "ground_state": {"method": "r²SCAN", "program": "our DFT code", "energy_above_hull_meV_per_atom": 41, "magnetic_order": "none"}, "notes_on_the_results": {"notes": ["Within 1.5 eV of the Fermi level the density of states, per eV and atom and averaged over about 0.1 eV, is highest (0.72) at −0.80 eV. Within 1.5 eV of the Fermi level it is lowest (0.22) at the upper end of that range."]}, "run_times": {"this_property": ["Our DFT code, r²SCAN single point with density of states (20 atoms, 7×7×7 k-mesh, 13×13×13 k-mesh for the density of states): 3.3 min on 16 vCPUs (Intel Xeon)."]}}